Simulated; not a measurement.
{"formula": "CaP", "space_group": "P-62m", "property": "band gap", "method": {"name": "HSE06, without phonons or spin–orbit coupling, but for the values that name the coupling", "program": "dft", "known_error": "In our tests on 150 semiconductors to which it gave 1 to 4 eV, HSE06 missed the measured gap by 0.3 eV on average, and was up to about 1 eV too narrow in ionic ones."}, "notes": ["HSE06's band edges were sought on its k-mesh, at points where the ground state's bands lie at or near their edges, and where its own levels pointed to a narrower gap. So a place that symmetry doesn't fix is usually taken from those bands, and is only rough.", "Coordinates of k are in the reciprocal axes of the conventional cell."], "values": {"band_gap_eV": 1.0, "gap_type": "indirect", "valence_top_at": "Γ", "conduction_bottom_at": "A", "least_direct_gap_eV": 1.74, "least_direct_gap_at": "near k = (0.33, 0, 0)", "band_gap_with_spin_orbit_eV": 0.98}, "structure": {"cell": {"a": 7.636, "c": 5.725}, "sites": [["Ca", "3f", 0.3083, 0, 0], ["Ca", "3g", 0.6428, 0, 0.5], ["P", "2e", 0, 0, 0.3042], ["P", "4h", "1/3", "2/3", 0.2008]], "relaxed_in": "r²SCAN", "starting_structure": "a calculated one from the Materials Project"}, "ground_state": {"method": "r²SCAN", "program": "dft", "energy_above_hull_meV_per_atom": 0, "band_gap_eV": 0.61, "magnetic_order": "none"}, "notes_on_the_results": {"notes": ["The gap with spin–orbit coupling is HSE06's, less the 0.02 eV that the coupling takes from the gap in r²SCAN on this structure."]}, "run_times": {"this_property": ["HSE06 single point with band energies (12 atoms, 80 k-points, bands at 2 k-points): 2.4 min on 16 vCPUs (AMD EPYC).", "r²SCAN+SOC single point with band energies (12 atoms, 80 k-points, with a search for the band edges): 81 s on 16 vCPUs (AMD EPYC).", "Together these used 60 vCPU-minutes.", "Of these, the runs added for a study of the band edges with spin–orbit coupling used 22 vCPU-minutes."]}}